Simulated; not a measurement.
{"formula": "Bi4In2S9", "space_group": "P-3c1", "property": "lattice thermal conductivity", "of": {"temperature_K": 600}, "method": {"name": "the phonons' Boltzmann equation with three-phonon, four-phonon and isotope scattering, and wave-like tunnelling between branches, on forces from r²SCAN+rVV10", "program": "The DFT code, phono3py 4.13 and FourPhonon 1.3, with our own scripts for the force constants", "known_error": "In our tests near 300 K, some in PBEsol, crystals that were too anharmonic for this method or had imaginary modes came out at 0.3 to 4 times the measured value."}, "notes": ["The crystal is taken as perfectly ordered, and any mixing of its elements on one kind of site, as in a solid solution, would usually lower the conductivity, and greatly if their masses differ widely.", "An element's sites are numbered in the order in which the structure lists them.", "Wavevectors q are in the reciprocal axes of the conventional cell.", "The vibrations are calculated without spin–orbit coupling, which can shift them with such heavy atoms.", "The remaining notes are on the crystal's structure and ground state.", "The ground state's band edges weren't searched for again with spin–orbit coupling, so its gap with that may be too wide. The ground state's two gaps alone don't show whether spin–orbit coupling has inverted the bands.", "Without spin–orbit coupling, the gap in r²SCAN+rVV10 of a compound of Pb, Bi or Po can be far wider than the real one, as it is in PbTe and Bi₂Te₃.", "With spin–orbit coupling a gap in r²SCAN+rVV10 is usually too narrow, unless the bands are inverted, so it needn't be nearer the real one than the gap without."], "caution": "Some of these results are doubtful; see the notes after them.", "structure": {"cell": {"a": 6.896, "c": 18.559}, "sites": [["Bi", "4d", "1/3", "2/3", 0.02], ["Bi", "4d", "1/3", "2/3", 0.3137], ["In", "4c", 0, 0, 0.1509], ["S", "6f", 0.2833, 0, 0.25], ["S", "12g", 0.0316, 0.348, 0.9142]], "relaxed_in": "r²SCAN+rVV10", "starting_structure": "a calculated one from the Alexandria database"}, "values": {"conductivity_W_per_m_K": null}, "ground_state": {"method": "r²SCAN+rVV10", "program": "dft", "energy_above_hull_meV_per_atom": 69, "magnetic_order": "none"}, "notes_on_the_results": {"notes": ["The conductivity isn't settled, since at 600 K the calculated widths of its phonons are on average 11.8% of their frequencies, and we trust this perturbation theory only up to 8%. The fitted force constants give no imaginary phonon.", "The solution itself came to 0.86 W/(m K), as a mean over directions. That and the figures below may be far off, and count as no values. In our tests, crystals that were too anharmonic mostly came out at 0.4 to 0.9 times their measured conductivities, but CuI at 4 times. The force constants were fitted to the forces in 48 randomly displaced supercells, with Born charges found by perturbation theory with r²SCAN.", "By direction, the solution came to 0.84 W/(m K) in the plane of a and b, and 0.92 along c.", "The heat capacity is 1.60 MJ/(m³ K). In displacements as large as classical thermal motion's, the cubic forces are 28% of the harmonic ones. The strongest bonds set that figure, which says little of a loosely held atom. Over all the modes, most of which carry little heat, the phonons' widths are on average 11.8% of their frequencies. Four-phonon collisions make 16% of the scattering of those that carry the heat.", "Half of the heat is carried by phonons below 26 cm⁻¹, and nine tenths below 110, in a spectrum that reaches 310. Half is carried by free paths of over 11 nm, in modes that hold 0.58% of the heat capacity. Half is carried by phonons that are faster than 1.6 km/s, and half by those that live longer than 5.6 ps. These medians follow whichever modes still carry the heat, so more scattering can raise them.", "By frequency, in steps of 20 cm⁻¹ from zero, the shares of the heat are 33, 34, 10, 10, 4, 1, 1, 1, 1 and 2%, with 5% above 200. By branch, counted from the lowest at each wavevector, the first 6 carry 24, 17, 11, 4, 5 and 1%, and the other 84 together 38%.", "These are the 8 modes with the largest shares of the heat on this mesh of 147 wavevectors, each with its number of equivalent wavevectors, its frequency, speed and lifetime, and their joint share: branch 1 at q = (1/7, 0, 0), ×6, 14 cm⁻¹, 1.7 km/s, 24 ps, 7.4%; branch 3 at q = (0, 0, 1/3), ×2, 23 cm⁻¹, 3.8 km/s, 15 ps, 6.6%; branch 1 at q = (0, 1/7, 1/3), ×6, 17 cm⁻¹, 1.6 km/s, 22 ps, 5.3%; branch 2 at q = (1/7, 0, 0), ×6, 16 cm⁻¹, 1.8 km/s, 14 ps, 4.7%; branch 2 at q = (0, 1/7, 1/3), ×6, 17 cm⁻¹, 1.6 km/s, 19 ps, 4.3%; branch 1 at q = (1/7, 0, 1/3), ×6, 17 cm⁻¹, 1.6 km/s, 15 ps, 3.8%; branch 7 at q = (1/7, 0, 1/3), ×6, 40 cm⁻¹, 3.1 km/s, 4.2 ps, 3.7%; branch 5 at q = (1/7, 0, 0), ×6, 33 cm⁻¹, 2.4 km/s, 4.8 ps, 3.2%. The modes nearest Γ also stand for the longer waves that the mesh misses, so their shares, and those of the lowest frequencies, depend on the mesh. The four-phonon rates are sampled at random, so the lifetime and share of a mode that is scattered mostly that way can be far off.", "It would be 9% higher without four-phonon scattering, the same with one isotope of each element, and the same by relaxation times. Tunnelling between modes gives 55% of it, or 0.47 W/(m K), which is left out of the shares of the heat above. Our own correction for the longest sound waves, which phono3py's mesh samples poorly, gives 8% of the conductivity. In grains of 100 nm, whose walls scatter every phonon, it is 0.80 W/(m K), or 93% as much. That includes 0.48 W/(m K) of tunnelling, which was calculated again with the walls' scattering added to the modes' widths. Of the heat in those grains, tunnelling aside, half is carried below 33 cm⁻¹ and nine tenths below 135, and the lowest three branches carry 44%. With tunnelling, the conductivity within such a grain is 0.79 W/(m K) along a, 0.79 along b and 0.83 along c. Tunnelling isn't calculated again for the mean values without four-phonon scattering and with one isotope of each element, but is held at 0.47 W/(m K).", "By the fitted force constants, the lowest optical mode at Γ is 31 cm⁻¹, moving the atoms mostly perpendicular to c, with 74% of its kinetic energy on Bi (67% on Bi1), 14% on S (13% on S2) and 11% on In; and the lowest mode of the waves that double the cell, at A, is 18 cm⁻¹, moving the atoms mostly perpendicular to c, with 64% of its kinetic energy on Bi (34% on Bi1 and 30% on Bi2), 20% on S (14% on S2) and 17% on In. Under 40 cm⁻¹ the fit can be off by tens of cm⁻¹, and can hide a weak instability. A mode can be low because its atoms are heavy, so these shares needn't show which atom is held most loosely.", "At 600 K its phonons are strongly damped. Heat then also shifts their frequencies, which is left out, and can change the value by a third or more.", "A separate calculation of its harmonic spectrum, by frozen waves, found no imaginary mode at its own wavevectors."]}, "run_times": {"this_property": ["Drawing of randomly displaced supercells: 2 s on 4 vCPUs (AMD EPYC).", "r²SCAN+rVV10 single point, 52 runs: from 18 s (90 atoms, 3 k-points) to 1.9 min (150 atoms, 2×2×2 k-mesh) on 16 vCPUs (AMD EPYC), summing to 36 min.", "r²SCAN DFPT permittivity and Born charges with their ground state (30 atoms, 36 k-points, further k-points of its own for the field's response): 2.1 min on 16 vCPUs (Intel Xeon).", "phono3py and FourPhonon, phonon Boltzmann transport with three-phonon scattering and randomly sampled four-phonon processes, after a fit of force constants to given forces (30 atoms, 147 three-phonon q-points): 4.7 min on 16 vCPUs (AMD EPYC).", "Together these used 11 vCPU-hours."]}}